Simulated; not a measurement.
{"formula": "ZnMn4S8", "space_group": "R-3m", "property": "magnetic ground state among collinear orders", "method": {"name": "r²SCAN", "program": "dft", "known_error": "On metals of V to Ni other than oxides and halides in our tests, it told rightly whether a magnet has a net moment or is an antiferromagnet in 82 of 96, made strong magnets' net moments 14% too large on average, and gave moments to 13 of 22 that have no magnetic order. Its competing phases and elements may have used any of our builds. Put on one zero, their energies agreed within 0.13 meV per atom in nine of ten, but about one magnetic run in fifty ended in another state."}, "notes": ["The moments are spins alone, and a site's is that within a sphere whose radius is about 0.4 of its atom's shortest bond.", "A label such as Mn1 counts that element's sites, in the structure's order.", "The polarisation is averaged over about 0.1 eV.", "Moments that are too large can reverse the polarisation's sign, as they do in iron.", "In our tests r²SCAN made most magnetic metals' net moments too large, a few by over half. A weak moment can be several times too large, and even a large one may not be real.", "Without a U, r²SCAN can turn an insulating sulfide or selenide with moments into a metal, as r²SCAN did GaV₄S₈ in our tests, though most such metals had no gap in HSE06 either."], "caution": "Some of these results are doubtful; see the notes after them.", "structure": {"cell": {"a": 6.906, "c": 17.783}, "sites": [["Zn", "3a", 0, 0, 0], ["Mn", "3b", 0, 0, 0.5], ["Mn", "9e", 0.5, 0, 0], ["S", "6c", 0, 0, 0.2612], ["S", "18h", 0.1596, 0.8404, 0.5924]], "relaxed_in": "r²SCAN", "starting_structure": "a calculated one from the Materials Project"}, "values": {"magnetic_order": "ferrimagnetic", "kind_of_order_is_decided_in_this_method": true, "net_moment_μB_per_formula_unit": 4.24, "magnetisation_T": 0.2, "site_moments_μB": {"Mn1": -4.17, "Mn2": 3.04, "S1": -0.12, "S2": -0.09}, "spin_polarisation_at_fermi_level_percent": 31, "list_of_orders": [{"order": "the ground state's order (spins opposed in none of the Mn2–Mn2 pairs at 3.46 Å and all of the Mn1–Mn2 pairs at 3.56 Å)", "energy_meV_per_magnetic_atom": -13.2}, {"order": "spins opposed in none of the Mn2–Mn2 pairs at 3.46 Å and half of the Mn1–Mn2 pairs at 3.56 Å", "energy_meV_per_magnetic_atom": -3.5}, {"order": "parallel spins", "energy_meV_per_magnetic_atom": 0}]}, "ground_state": {"method": "r²SCAN", "program": "dft", "energy_above_hull_meV_per_atom": 68}, "notes_on_the_results": {"notes": ["By their coarse meshes of k-points, the list's energies can be several meV off.", "Another structure of this formula, one from Alexandria in space group F-43m, lies 36 meV per atom below the crystal.", "Spins are parallel out to 3.45 Å, and opposed in all of the Mn1–Mn2 pairs at 3.57 Å.", "This is the lowest state found from nine collinear starts. The list's distances and energies, per Mn, are from rougher runs with fewer k-points, on the structure relaxed from parallel spins. With the two compared states relaxed and with the full k-points, this state lies 13.8 meV per Mn below parallel spins. The list leaves out further states, from +4.0 up.", "The Mn ions lie on a symmetry axis and, by a rough count from the net moment, may have their d level partly filled, and no run started from a Jahn–Teller distortion that alternates from ion to ion. So r²SCAN could have missed a gap that needs such a distortion, or an order of the orbitals or charges.", "It isn't a half-metal: the majority spin has a gap of 0.44 eV, but the Fermi level lies 0.23 eV above it."]}}